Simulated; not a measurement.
{"formula": "La3AuGa3", "space_group": "C2/m", "property": "relaxed structure and formation energy", "method": {"name": "r²SCAN", "program": "our DFT code", "known_error": "On alloys and other crystals with few anions or none in our tests, it missed measured formation enthalpies by 0.05 eV per atom and volumes by 1.5% on average. Its competing phases and elements may have used any of our builds. Put on one zero, their energies agreed within 0.13 meV per atom in nine of ten, but about one magnetic run in fifty ended in another state."}, "notes": ["The values with spin–orbit coupling rest on a further run, with no atom moved. All the others leave it out. In our tests on six compounds, our DFT code and VASP differed by 0.01 eV per atom on average in the coupling's effect on the formation energy.", "The hull is built from a list of measured and predicted phases of these elements, in the same method. Most of those were relaxed by a learned potential and then loosely by DFT, which in a few left the potential's cell as it was.", "In our tests the cohesive energies of 22 transition metals missed by 0.4 eV per atom on average, and a compound carries its elements' errors in proportion.", "The states at the Fermi level are averaged over about 0.1 eV.", "A label such as La1 counts that element's sites, in the structure's order.", "The formation energy is relative to double hcp La, fcc Au and α-Ga.", "Our list of phases has no other structure of this formula, so none was compared."], "structure": {"cell": {"a": 11.123, "b": 4.62, "c": 15.253, "beta": 110.81}, "sites": [["La", "4i", 0.0195, 0, 0.2696], ["La", "4i", 0.1799, 0, 0.5754], ["La", "4i", 0.3248, 0, 0.887], ["Au", "4i", 0.3803, 0, 0.1155], ["Ga", "4i", 0.0786, 0, 0.9569], ["Ga", "4i", 0.3144, 0, 0.275], ["Ga", "4i", 0.4719, 0, 0.576]], "relaxed_in": "r²SCAN", "before_relaxation": {"source": "a calculated one from the Alexandria database", "space_group": "C2/m", "cell": {"a": 11.123, "b": 4.638, "c": 15.173, "beta": 110.61}, "sites": [["La", "4i", 0.0135, 0, 0.2689], ["La", "4i", 0.1818, 0, 0.5719], ["La", "4i", 0.3319, 0, 0.8834], ["Au", "4i", 0.3689, 0, 0.1125], ["Ga", "4i", 0.0859, 0, 0.9601], ["Ga", "4i", 0.3071, 0, 0.2761], ["Ga", "4i", 0.4745, 0, 0.5777]]}}, "values": {"formation_energy_eV_per_atom": -0.759, "energy_above_hull_meV_per_atom": 47, "cohesive_energy_eV_per_atom": 4.15, "band_gap_eV": 0.0, "states_at_fermi_level_per_eV_per_atom": 0.56, "unenhanced_sommerfeld_coefficient_mJ_per_K2_per_mol_of_atoms": 1.33, "density_g_per_cm3": 7.46, "volume_Å3_per_atom": 26.16, "magnetic_order": "none", "formation_energy_with_spin_orbit_eV_per_atom": -0.77, "band_gap_with_spin_orbit_eV": 0.0, "states_at_fermi_level_with_spin_orbit_per_eV_per_atom": 0.57, "dimensions_of_bonding": 3, "is_polar": false, "nearest_neighbours_Å": {"Ga–Ga": 2.53, "Au–Ga": 2.67, "La–Ga": 3.22}, "neighbours": {"La1": "6 Ga at 3.23 to 3.28 Å, 2 Au at 3.27 Å and 6 La at 3.72 to 4.12 Å", "La2": "7 Ga at 3.23 to 3.28 Å and 6 La at 3.77 to 4.06 Å", "La3": "7 Ga at 3.22 to 3.51 Å, 4 Au (2 at 3.24, 1 at 3.29 and 1 at 3.32 Å) and 1 La at 3.72 Å", "Au": "4 Ga (2 at 2.67, 1 at 2.78 and 1 at 3.37 Å) and 6 La at 3.24 to 3.32 Å", "Ga1": "1 Ga at 2.53 Å, 3 Au (2 at 2.67 and 1 at 3.37 Å) and 6 La at 3.22 to 3.51 Å", "Ga2": "1 Ga at 2.64 Å, 1 Au at 2.78 Å (Ga–Ga–Au 108°) and 7 La at 3.23 to 3.33 Å", "Ga3": "2 Ga at 2.61 and 2.64 Å (110° apart) and 7 La (1 at 3.24, 2 at 3.27 and 4 at 3.28 Å)"}, "lowest_mixture_of_other_formulas": [{"formula": "La2Ga3", "space_group": "Cmcm", "share_of_atoms": 0.714, "formation_energy_eV_per_atom": -0.768, "structure_is_from": "Alexandria"}, {"formula": "LaAu", "space_group": "Cmcm", "share_of_atoms": 0.286, "formation_energy_eV_per_atom": -0.9, "structure_is_from": "the Materials Project"}], "energy_above_that_mixture_meV_per_atom": 47}, "notes_on_the_results": {"notes": ["DFT reaches this structure both by itself and after a learned potential has taken the relaxation's first steps. No distortion of lower symmetry was looked for, except any that an order of spins or orbitals brings, so the crystal may be unstable against one.", "No lower state came from starting with parallel or opposed spins."]}, "run_times": {"relaxation_and_ground_state": ["The learned potential PET-MAD, first guess at the structure, which DFT may not use (14 atoms): 12 s on 4 vCPUs (AMD EPYC).", "Our DFT code, r²SCAN single point, 2 runs (14 atoms, 36 k-points, spin-polarised): 64 s to 2.0 min each on 4 vCPUs (AMD EPYC).", "Our DFT code, r²SCAN single point, 11 runs: from 11 s (14 atoms, 120 k-points, light settings) to 69 s (14 atoms, 120 k-points, spin-polarised, light settings) on 16 vCPUs, summing to 5.4 min.", "Our DFT code, r²SCAN relaxation, 2 runs (14 atoms): 17 s (48 k-points, 5 steps) and 23 s (120 k-points, 7 steps) on 16 vCPUs (AMD EPYC).", "Our DFT code, r²SCAN single point with band energies (14 atoms, 144 k-points, bands at 215 k-points): 27 s on 16 vCPUs (AMD EPYC).", "Our DFT code, r²SCAN single point with density of states (14 atoms, 64 k-points, 512-point k-mesh for the density of states): 26 s on 16 vCPUs (AMD EPYC).", "Our DFT code, r²SCAN+SOC single point with density of states (14 atoms, 64 k-points, 512-point k-mesh for the density of states): 61 s on 16 vCPUs (AMD EPYC).", "Together these used 2.4 vCPU-hours."]}}